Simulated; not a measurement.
{"formula": "Mg4CdS5", "space_group": "I-4m2", "property": "relaxed structure and formation energy", "method": {"name": "r²SCAN", "program": "dft", "known_error": "On compounds other than oxides and halides in our tests, it missed measured formation enthalpies by 0.06 eV per atom and volumes by 1.6% on average. Its competing phases and elements may have used any of our builds. Put on one zero, their energies agreed within 0.13 meV per atom in nine of ten, but about one magnetic run in fifty ended in another state."}, "notes": ["A learned potential took the relaxation's first steps, and DFT finished it. No distortion of lower symmetry was looked for, except any that an order of spins or orbitals brings, so the crystal may be unstable against one.", "The hull is built from a list of measured and predicted phases of these elements, in the same method. Most of those were relaxed by a learned potential and then loosely by DFT, which in a few left the potential's cell as it was.", "A label such as Mg1 counts that element's sites, in the structure's order.", "The formation energy is relative to hcp Mg, hcp Cd and orthorhombic S₈.", "The gap in r²SCAN is typically 20 to 30% too narrow, by our tests."], "structure": {"cell": {"a": 4.037, "c": 28.479}, "sites": [["Mg", "4e", 0, 0, 0.2009], ["Mg", "4e", 0, 0, 0.3974], ["Cd", "2a", 0, 0, 0], ["S", "2c", 0, 0.5, 0.25], ["S", "4f", 0, 0.5, 0.054], ["S", "4f", 0, 0.5, 0.6518]], "relaxed_in": "r²SCAN", "before_relaxation": {"source": "a calculated one, made by putting other elements into a structure from the Materials Project or the Crystallography Open Database and relaxing it with the learned potential PET-OMat", "space_group": "I-4m2", "cell": {"a": 4.065, "c": 28.67}, "sites": [["Mg", "4e", 0, 0, 0.2009], ["Mg", "4e", 0, 0, 0.3972], ["Cd", "2a", 0, 0, 0], ["S", "2c", 0, 0.5, 0.25], ["S", "4f", 0, 0.5, 0.0542], ["S", "4f", 0, 0.5, 0.6519]]}}, "values": {"formation_energy_eV_per_atom": -1.477, "energy_above_hull_meV_per_atom": 27, "cohesive_energy_eV_per_atom": 3.75, "band_gap_eV": 3.25, "gap_is_direct": true, "least_direct_gap_eV": 3.25, "density_g_per_cm3": 2.65, "volume_Å3_per_atom": 23.2, "magnetic_order": "none", "dimensions_of_bonding": 3, "is_polar": false, "nearest_neighbours_Å": {"Mg–S": 2.45, "Cd–S": 2.54}, "neighbours": {"Mg1": "4 S at 2.46 Å [MgS₄ tetrahedron]", "Mg2": "4 S (2 at 2.45 and 2 at 2.46 Å) [MgS₄ tetrahedron]", "Cd": "4 S at 2.54 Å [CdS₄ tetrahedron, angles 105 to 112°]", "S1": "4 Mg at 2.46 Å", "S2": "2 Mg at 2.45 Å and 2 Cd at 2.54 Å", "S3": "4 Mg at 2.46 Å"}, "shortest_distances_of_other_pairs_Å": {"Mg–Mg": 4.0}, "lowest_mixture_of_other_formulas": [{"formula": "MgS", "space_group": "Fm-3m", "share_of_atoms": 0.8, "formation_energy_eV_per_atom": -1.677, "structure_is_from": "the Materials Project"}, {"formula": "CdS", "space_group": "P6_3mc", "share_of_atoms": 0.2, "formation_energy_eV_per_atom": -0.81, "structure_is_from": "the Materials Project"}], "energy_above_that_mixture_meV_per_atom": 27}, "notes_on_the_results": {"notes": ["Through its 4 S, Mg1 shares corners with 12 Mg (Mg–S–Mg 109 to 111°). Through its 4 S, Mg2 shares corners with 8 Mg (Mg–S–Mg 109 to 111°) and 4 Cd. Through its 4 S, Cd shares corners with 8 Mg and 4 Cd (Cd–S–Cd 105°).", "Another structure of this formula, one from Alexandria in space group P3m1, lies 6 meV per atom below the crystal. That structure has a formation energy of −1.482 eV per atom and 23.2 Å³ per atom, and is listed with 20 atoms in its primitive cell. On its own mesh of k-points, that structure's gap is 2.7 eV in r²SCAN.", "No moments survive from a start with parallel spins.", "The band gap is direct, at Γ."]}, "run_times": {"relaxation_and_ground_state": ["r²SCAN single point, 2 runs (10 atoms): 11 s (49 k-points, spin-polarised) and 13 s (243 k-points) on 4 vCPUs (AMD EPYC).", "r²SCAN relaxation (10 atoms, 49 k-points, 3 steps): 10 s on 4 vCPUs (AMD EPYC).", "r²SCAN single point with band energies, 2 runs (10 atoms, 49 k-points): 8 s (bands at 3 k-points) and 11 s (bands at 33 k-points) on 4 vCPUs (AMD EPYC).", "Together these used 3.5 vCPU-minutes."]}}